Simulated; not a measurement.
{"formula": "Ag3Sn2Si3P6", "space_group": "I-43m", "property": "quasiparticle band gap", "method": {"name": "G₀W₀ from r²SCAN, without phonons or spin–orbit coupling, but for the values that name the coupling", "program": "dft", "known_error": "In our tests on 16 semiconductors with heavy atoms, none an oxide, G₀W₀ from r²SCAN missed the measured band gap by 0.2 eV on average without spin–orbit coupling, and by 0.13 with it."}, "notes": ["For the gap with spin–orbit coupling, each band edge is moved as the coupling moves it in r²SCAN.", "The DFT code gives the quasiparticle levels, and our own scripts extrapolate them in plane waves and k-points and interpolate them onto a denser mesh of k-points.", "Coordinates of k are in the reciprocal axes of the conventional cell."], "caution": "Some of these results are doubtful; see the notes after them.", "structure": {"cell": {"a": 10.407}, "sites": [["Ag", "12e", 0.1966, 0, 0], ["Sn", "8c", 0.2053, 0.2053, 0.2053], ["Si", "12d", 0.25, 0.5, 0], ["P", "24g", 0.1257, 0.1257, 0.6266]], "relaxed_in": "r²SCAN", "starting_structure": "a measured one from the Crystallography Open Database"}, "values": {"band_gap_eV": 0.55, "gap_type": "indirect, but nearly direct", "valence_top_at": "near k = (0.75, 0.25, 0.25)", "conduction_bottom_at": "near k = (0.71, 0, 0)", "least_direct_gap_eV": 0.6, "least_direct_gap_at": "near k = (0.67, 0, 0)", "numerical_error_eV": 0.14, "quasiparticle_weight_at_valence_top": 0.76, "quasiparticle_weight_at_conduction_bottom": 0.76, "gap_between_the_same_states_in_r²SCAN_eV": 0.36, "gap_between_the_same_states_with_bare_exchange_eV": 3.5, "band_gap_with_spin_orbit_eV": 0.54, "least_direct_gap_with_spin_orbit_eV": 0.59}, "ground_state": {"method": "r²SCAN", "program": "dft", "energy_above_hull_meV_per_atom": 0, "band_gap_eV": 0.36, "band_gap_with_spin_orbit_eV": 0.35, "magnetic_order": "none"}, "notes_on_the_results": {"notes": ["Those differ slightly, which adds to the error of any difference between the runs, and can by itself fail a check.", "At their nearest, the two edges' k-points lie 0.21 Å⁻¹ apart.", "On 32 k-points, with the screening and the empty bands cut off at 100 eV, G₀W₀'s gap is an unconverged 0.43 eV. Extrapolating the mesh, from 16 and 32 points, changes that by 0.00 eV. Extrapolating the basis, by runs with harder PAW files and cutoffs of up to 260 eV on a coarser mesh, and by a remainder that is fitted to higher cutoffs in small cells, changes it by +0.12 eV. An edge lies between the mesh's points, where the correction is interpolated. The numerical error is about ±0.14 eV, mostly from carrying the basis's effect from the coarser mesh to the edge states.", "Spin–orbit coupling changes r²SCAN's gap by under 0.02 eV."]}, "run_times": {"this_property": ["G₀W₀@r²SCAN quasiparticle energies with their ground state (28 atoms, 16 k-points, 1,407 bands, 100 eV screening cutoff): 85 s on 16 vCPUs (AMD EPYC).", "G₀W₀@r²SCAN quasiparticle energies with their ground state (28 atoms, 32 k-points, 1,407 bands, 100 eV screening cutoff): 81 s on 60 vCPUs (Intel Xeon).", "G₀W₀@r²SCAN quasiparticle energies with their ground state (28 atoms, 1 k-point, 1,407 bands, 100 eV screening cutoff): 22 s on 4 vCPUs (AMD EPYC).", "G₀W₀@r²SCAN quasiparticle energies with their ground state, 2 runs (28 atoms, 1 k-point): 1.7 min (1,520 bands, 105 eV screening cutoff) and 5.1 min (2,856 bands, 165 eV screening cutoff) on 16 vCPUs.", "G₀W₀@r²SCAN quasiparticle energies with their ground state (28 atoms, 1 k-point, 5,509 bands, 260 eV screening cutoff): 9.1 min on 60 vCPUs (Intel Xeon).", "r²SCAN single point with band energies, 2 runs (28 atoms, 4×4×4 k-mesh): 17 s (bands at 5 k-points) and 18 s (bands at 3 k-points) on 4 vCPUs (Intel Xeon 6975P-C).", "r²SCAN+SOC single point with band energies (28 atoms, 3×3×3 k-mesh, with a search for the band edges over many further k-points): 35 s on 16 vCPUs (AMD EPYC).", "Together these used 13 vCPU-hours."]}}